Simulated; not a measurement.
{"film": "amorphous In–Ga–Zn oxide (In:Ga:Zn = 3:1:1)", "defect": "one added H", "method": "Plane-wave PAW DFT in VASP 6.6.1, with the potentials In_d, Ga_d_GW, Zn, O and H, at 450 eV, in a periodic amorphous cell of about 72 metal atoms, made self-consistent at the one k-point (¼, ¼, ¼). Each run begins with a rough one in PBEsol, which in a charged cell gives a BRMIX warning, as it starts from neutral atoms. Every run is a single point at a structure that r²SCAN relaxed in our DFT code, in a cell that a learned potential had quenched. A defect's structure is a minimum from a search about one site. It needn't be the lowest there, nor its charge the stable one. The cell has one defect for about 100 O, and a uniform background cancels any charge. Its O are matched to the perfect film's by the least movement, which also names any vacant site, and a distance from the defect is from the nearest of that site and its H. r²SCAN and LAK are meta-GGAs, and HSE06 is a screened hybrid. A shift is a core electron's binding energy, as XPS sees it, less its element's mean in the perfect cell. An initial-state shift has no hole, and is that of the depth of r²SCAN's 1s level, for the metals too. A shift with the hole comes from the cost in total energy of taking an electron from one atom's O 1s, In 3d, Ga 2p or Zn 2p shell and out of the cell, while the valence electrons relax, without spin, and the atoms and the other core electrons are held. That cost less the 1s level's depth is set against its mean over eight O, or two atoms of that metal, drawn at random from the perfect cell, and the difference is added to the initial-state shift. A defect's cell is aligned with the perfect one on the levels of the half of the atoms that lie furthest from the defect. The atoms described are any hydroxyl's O, the nearest metal to any H on metal and, where electrons are trapped, the nearby metal or pair of metals whose spheres gain most s electrons in r²SCAN. Beside an H, those must also match the metals that hold the electrons in our DFT code. If that leaves no O or no metal, the most changed one is added, which is that within 4 Å whose 1s level the defect moves most, up or down. In, Ga and Zn count as bonded to O within 2.65, 2.35 and 2.5 Å, and to H within 2.45, 2.2 and 2.25, and H to O within 1.3.", "film's_making": "The film is modelled by 8 cubic, periodic and stoichiometric cells of 168 atoms, with no surface and no hydrogen of their own. A learned potential cooled each from a melt, at 10 K/ps from 1,900 to 700 K, at no pressure. r²SCAN relaxed the cells to zero pressure, though a cube keeps a shear stress of about 1 GPa, and aged them: it put a vacancy (neutral, and +2) or a proton at each O, or a hydride beside each metal atom, relaxed, undid that and relaxed again, and kept any form that was over 0.04 eV lower with no O–O or metal–metal bond. A wider search can still find lower ones. A sputtered or ALD film isn't made so, and its structure may differ.", "known_errors": "An initial-state shift can have the wrong sign beside a defect: in our first 450 or so defects, r²SCAN's hole added 0.4 to 1.0 eV at a hydroxyl, and took 0.3 to 1.0 eV from a metal with trapped electrons, 0.2 ± 0.1 from a hydride's metal and 0.1 ± 0.2 from an O beside a vacancy. Beside a charged defect that was alone, with no free carriers, the shifts would be roughly 0.2 eV higher for each positive charge and lower for each negative one, which can be 100% of them, and that isn't added. The few drawn atoms leave the zero of the shifts with a hole unsure by about 0.04 eV, or 8% of a shift of 0.5 eV. In five defects' cells, a cutoff of 600 eV or four k-points moved r²SCAN's shifts by at most 0.01 eV, or 2% of their mean size. Between gases, such shifts were within about 5% of those of PySCF with all electrons, though each metal had only two or three gases. No larger cell was tried, and no second code has repeated a film.", "lab_check": "Against hydroxyls' measured O 1s shifts in eight crystalline hydroxides and oxyhydroxides, r²SCAN's were 14% (0.16 eV) off on average, mostly too small, which passes our bar of 25%. LAK's and HSE06's were 12% off. In amorphous InGaZnO₄, ZnGa₂O₄ and ZnAl₂O₄, seven separations of O 1s from a metal's line, less the same in that metal's own oxide, were 92% (0.23 eV) off in r²SCAN, which misses that bar, though the sources themselves scatter by 0.1 to 0.3 eV. The shifts of metal–metal bonds in GaSe and InSe had the right sign and were 33% too small, but are too few for a test. No shift at a vacancy or a hydride was checked.", "series": "XPS shifts: added H atoms in amorphous In–Ga–Zn oxide (In:Ga:Zn = 3:1:1)", "cell": {"name": "cell 5, site 117", "atoms_with_no_defect": "In42 Ga14 Zn14 O98", "side_Å": 13.07, "film's_density_g/cm³": 6.27}, "charge": "−1", "hydrogen_is": "a hydroxyl", "atoms_within_4_Å_of_the_defect_or_described_below,_by_their_numbers_in_this_cell,_xyz_in_Å": "H 168: 0.00 0.00 0.00; O 117: -0.32 0.46 -0.80; O 115: 1.00 -1.35 0.88; In 28: 1.40 1.69 -1.04; O 70: 1.61 1.55 0.99; In 3: -2.15 1.54 -0.42; In 12: -0.59 -2.16 -1.48; O 98: -1.58 -2.19 0.43; O 86: -2.30 0.74 1.53; In 41: 1.90 -0.09 2.29; Ga 54: -2.71 -1.00 1.40; O 158: 2.74 0.12 -1.70; In 18: -0.24 -2.50 2.13; O 100: -3.26 -0.15 -1.04; In 23: 2.53 -2.66 0.41; O 136: 0.79 -0.23 -3.68; O 85: 0.46 -1.06 3.60; O 124: 0.15 3.67 -1.01; O 108: 1.19 -3.39 -1.27; O 103: -2.12 2.14 -2.47; O 155: 3.70 -0.52 1.27; Zn 68: -0.42 -1.76 -3.97", "about_this_form": ["This form is a minimum in r²SCAN, but not in HSE06. Relaxing it in HSE06 in our DFT code led to another structure, with a move of 0.8 Å and a formation energy about 0.1 eV lower. All values here, HSE06's included, are at r²SCAN's structure.", "A wider search in r²SCAN has since found a lower form at this site and charge.", "In r²SCAN this form's highest filled level lies over the conduction edge or within 0.3 eV of it, so in a larger cell the band may take its electrons.", "Its H is bonded as at charge +1, and metals nearby trap the two further electrons. Except in Ga-rich films with no In, such forms nearly always lie over their site's form at +1 in HSE06, even with the Fermi level at the conduction edge."], "atoms": [{"line": "O 1s of atom 117", "is": "a hydroxyl's O", "neighbours_(and_how_many_O_each_metal_has)": "In at 2.13 Å (5 O), In at 2.16 Å (5 O); H at 0.983 Å", "from_the_defect_Å": 0.98, "in_the_perfect_film": "In at 2.05 Å (6 O), In at 2.06 Å (5 O), In at 2.07 Å (5 O)", "moved_from_there_Å": 0.34, "initial-state_shift_in_r²SCAN_eV": 0.74, "of_which_the_change_from_the_perfect_film_eV": 1.05, "shift_with_the_hole_eV": {"r²SCAN": 1.27, "LAK": 1.38, "HSE06": 1.25}}, {"line": "In 3d of atom 12", "is": "a metal with a share of the trapped electrons", "neighbours": "O at 2.15, 2.17 and 2.26 Å; nearest metal Zn at 2.52 Å", "from_the_defect_Å": 2.68, "in_the_perfect_film": "O at 2.05, 2.10, 2.19, 2.26, 2.39 and 2.46 Å; nearest metal Ga at 3.12 Å", "moved_from_there_Å": 1.41, "s_electrons_gained_in_r²SCAN": 0.21, "initial-state_shift_in_r²SCAN_eV": 0.38, "of_which_the_change_from_the_perfect_film_eV": 0.06, "shift_with_the_hole_eV": {"r²SCAN": -0.31, "LAK": -0.33, "HSE06": -0.4}}, {"line": "Zn 2p of atom 68", "is": "a metal with a share of the trapped electrons", "neighbours": "O at 1.91, 1.97 and 2.05 Å; nearest metal In at 2.52 Å", "from_the_defect_Å": 4.36, "in_the_perfect_film": "O at 1.95, 1.97, 2.03 and 2.07 Å; nearest metal In at 3.10 Å", "moved_from_there_Å": 0.62, "s_electrons_gained_in_r²SCAN": 0.1, "initial-state_shift_in_r²SCAN_eV": 0.44, "of_which_the_change_from_the_perfect_film_eV": 0.31, "shift_with_the_hole_eV": {"r²SCAN": -0.34, "LAK": -0.45, "HSE06": -0.44}}], "other_atoms_within_4_Å": {"columns": "the atom (and its neighbours), its distance from the defect in Å, its initial-state shift in r²SCAN, and the change in that from the perfect film, in eV", "rows": ["O 115 (In3, was In4) 1.90 -0.21 -0.30", "In 28 (5 O) 2.43 0.23 0.26", "O 70 (In2Zn) 2.44 -0.72 -0.02", "In 3 (5 O) 2.68 0.22 0.23", "O 98 (In3Ga) 2.74 0.35 0.10", "O 86 (In2Ga) 2.86 0.03 0.07", "In 41 (5 O) 2.98 -0.09 0.11", "Ga 54 (4 O) 3.21 0.12 0.21", "O 158 (In2Ga, was In3Ga) 3.23 -0.11 -0.32", "In 18 (6 O) 3.29 -0.07 -0.17", "O 100 (In3) 3.43 0.12 0.05", "In 23 (6 O) 3.69 -0.09 0.14", "O 136 (InGaZn, was In2GaZn) 3.77 -0.40 -0.60", "O 85 (In3Zn) 3.78 -0.11 0.00", "O 124 (In3Zn) 3.81 0.34 -0.04", "O 108 (In2Ga2, was In2Ga) 3.81 -0.16 0.18", "O 103 (In3Zn) 3.89 0.11 0.20", "O 155 (In4, was In3) 3.95 -0.43 0.12"]}, "initial-state_shifts_in_r²SCAN_of_the_cell's_97_O_other_than_a_hydroxyl's": {"mean_change_from_the_perfect_film_of_the_12_within_4_Å_eV": -0.05, "greatest_eV": {"here": 0.81, "at_the_same_sites_in_the_perfect_film": 0.72}, "number_over_+0.8_eV": {"here": 1, "at_the_same_sites_in_the_perfect_film": 0}}, "rough_addition_to_the_shifts_beside_the_defect_if_it_were_alone,_with_no_background_or_free_carriers,_as_a_point_charge_in_the_film's_calculated_static_permittivity_eV": -0.19, "mean_seconds_for_one_hole_on_16_vCPUs,_with_the_last_two_starting_from_r²SCAN's_orbitals": {"the start in PBEsol": 311, "r²SCAN": 473, "LAK": 709, "HSE06": 2951}, "run_times": ["r²SCAN ground state, with core levels and field gradients, in VASP, 2 runs (168 to 169 atoms): 780 to 1,169 s each on 16 vCPUs (AMD EPYC).", "single points with a core hole in r²SCAN, then LAK, then HSE06, in VASP, 3 runs (169 atoms): 4,417 to 4,492 s each on 16 vCPUs (AMD EPYC).", "LAK ground state, with core levels and field gradients, in VASP (169 atoms): 630 s on 16 vCPUs (Intel Xeon).", "HSE06 ground state, with core levels and field gradients, in VASP (169 atoms): 3,775 s on 16 vCPUs (AMD EPYC)."]}